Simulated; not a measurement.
{"formula": "MnC6N2H4Br2", "space_group": "P2_1", "property": "refractive index and optical absorption", "method": {"name": "r²SCAN+rVV10 by independent particles, moved to HSE06's gap, without excitons, local fields, phonons or spin–orbit coupling", "program": "dft", "known_error": "We have no test on magnets, and in our tests on 54 other crystals with direct gaps over 1.2 eV, it missed the refractive index measured below the gap by 3% on average."}, "notes": ["In a magnet one shift for all transitions is crude, and those within an ion's own shell, which colour many such crystals, are missing. Local fields would lower the index and the absorption most for light polarised perpendicular to its layers. In our tests on four layered semiconductors, that index less the one within the layers was 0.2 to 0.6 too high, so a large birefringence may be half the real one, and a small one many times too small or of the wrong sign.", "The onsets share the error of HSE06's gap. We have no test on such magnets, and in our tests on 44 magnetic insulators of 3d metals HSE06 missed the measured gap by 0.7 eV on average.", "The remaining notes are on the crystal's structure and ground state.", "Without a U, the gap in r²SCAN+rVV10 of a compound with moments on an open d shell can be several times too narrow.", "r²SCAN+rVV10 can choose the wrong magnetic order, or give one to a crystal that really has none."], "values": {"refractive_index_at_long_wavelengths": 1.83, "electronic_permittivity": 3.35, "refractive_index_at_589_nm": 1.89, "refractive_index_at_589_nm_by_polarisation": {"nearly perpendicular to the bc plane": 1.71, "at 6° from c": 1.93, "along b": 2.02}, "birefringence_at_long_wavelengths": 0.268, "birefringence_at_589_nm": 0.309, "abbe_number": null, "onset_of_direct_absorption_at_1_per_μm_eV": 2.76, "onset_above_band_gap_eV": 0.04, "onset_of_direct_absorption_at_10_per_μm_eV": 4.48, "direct_absorption_at_589_nm_per_μm": 0, "efficiency_of_an_ideal_solar_cell_0.5_μm_thick_by_direct_absorption_percent": 6.9}, "structure": {"cell": {"a": 3.795, "b": 16.433, "c": 7.052, "beta": 96.02}, "sites": [["Mn", "2a", 0.0302, 0, 0.117], ["C", "2a", 0.012, 0.2368, 0.7314], ["C", "2a", 0.0002, 0.6656, 0.1563], ["C", "2a", 0.0488, 0.812, 0.1858], ["C", "2a", 0.0345, 0.3788, 0.5361], ["C", "2a", 0.0908, 0.2337, 0.5418], ["C", "2a", 0.0995, 0.3064, 0.4441], ["N", "2a", -0.035, 0.3817, 0.7187], ["N", "2a", 0.0077, 0.6091, 0.0598], ["H", "2a", 0.1096, 0.8164, 0.0393], ["H", "2a", 0.0422, 0.4366, 0.4628], ["H", "2a", 0.1435, 0.176, 0.4759], ["H", "2a", 0.1607, 0.3084, 0.2978], ["Br", "2a", 0.4326, 0.563, 0.6608], ["Br", "2a", 0.4851, 0.9389, 0.8885]], "relaxed_in": "r²SCAN+rVV10", "starting_structure": "a measured one from the Crystallography Open Database"}, "ground_state": {"method": "r²SCAN+rVV10", "program": "dft", "energy_above_hull_meV_per_atom": 248, "magnetic_order": "antiferromagnetic"}, "notes_on_the_results": {"notes": ["Every transition is moved up by 1.12 eV, which makes the least direct gap 2.74 eV, as in HSE06. That is also its band gap, to within 0.02 eV.", "The transition across r²SCAN+rVV10's least direct gap is weak: its Kane energy 2|p|²/m is 0.05 eV, as a mean over polarisations. Several states lie at each end, and the Kane energy is summed over those at one end. The first transition at that point whose mean Kane energy is 1 eV or more lies 2.66 eV higher.", "Some polarisation reaches 1 per μm at 2.74 eV, and at 3.12 eV all of them do, a spread of 0.38 eV. The first polarisation lies at 21° from c and the last at 20° from a, 83° apart.", "Up to 10 eV, the mean ε₂, smoothed, has 6 peaks, of which the lowest in energy and the most prominent are 0.48 at 3.2 eV, 3.3 at 5.4 eV, 3.2 at 6.4 eV and 3.7 at 7.1 eV.", "The mean index rises by 0.0655 from 656 to 486 nm, for an Abbe number of 13.7, which doesn't count, since the crystal absorbs at or near those wavelengths.", "Sunlight (AM1.5G) offers 3.8 mA/cm² above the band gap of 2.72 eV, of which a film 500 nm thick on a mirror, with no reflection at its front, absorbs 3.1. With only the radiative loss of a perfect absorber with that gap, a film's efficiency would be 6.9%."]}, "run_times": {"this_property": ["HSE06 single point with band energies (60 atoms, 10 k-points, bands at 7 k-points, spin-polarised): 3.6 min on 32 vCPUs (AMD EPYC).", "r²SCAN+rVV10 single point with independent-particle optics, 2 runs (60 atoms, 60 k-points, spin-polarised): 10 min (1 k-point for the optics, 106 empty bands) and 1.9 h (204 empty bands) on 16 vCPUs (AMD EPYC).", "Together these used 34 vCPU-hours."]}}